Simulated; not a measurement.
{"formula": "K2MgZr2Se6", "space_group": "C2/m", "property": "refractive index and optical absorption", "method": {"name": "r²SCAN+rVV10 by independent particles, moved to HSE06's gap, without excitons, local fields, phonons or spin–orbit coupling", "program": "dft", "known_error": "In our tests on 54 crystals with direct gaps over 1.2 eV, it missed the refractive index measured below the gap by 3% on average, while Abbe numbers were about a quarter too high, and absorption near the edge was often only half the measured."}, "notes": ["The onsets share the error of HSE06's gap. In our tests on 150 semiconductors to which it gave 1 to 4 eV, HSE06 missed the measured gap by 0.3 eV on average, and was up to about 1 eV too narrow in ionic ones.", "The remaining notes are on the crystal's structure and ground state.", "The gap in r²SCAN+rVV10 is typically 20 to 30% too narrow, by our tests."], "caution": "Some of these results are doubtful; see the notes after them.", "values": {"refractive_index_at_long_wavelengths": 2.55, "electronic_permittivity": 6.5, "refractive_index_at_589_nm": 2.96, "refractive_index_at_589_nm_by_polarisation": {"perpendicular to the ab plane": 2.54, "along a": 3.13, "along b": 3.16}, "birefringence_at_long_wavelengths": 0.307, "birefringence_at_589_nm": 0.619, "abbe_number": null, "onset_of_direct_absorption_at_1_per_μm_eV": 2.45, "onset_above_band_gap_eV": 0.59, "onset_of_direct_absorption_at_10_per_μm_eV": 2.57, "direct_absorption_at_589_nm_per_μm": 0, "efficiency_of_an_ideal_solar_cell_0.5_μm_thick_by_direct_absorption_percent": 9.8}, "structure": {"cell": {"a": 6.744, "b": 11.696, "c": 8.02, "beta": 106.05}, "sites": [["K", "4g", 0, 0.1647, 0], ["Mg", "2c", 0, 0, 0.5], ["Zr", "4h", 0, 0.333, 0.5], ["Se", "4i", 0.2765, 0, 0.3022], ["Se", "8j", 0.2348, 0.1687, 0.6973]], "relaxed_in": "r²SCAN+rVV10", "starting_structure": "a calculated one from the Alexandria database"}, "ground_state": {"method": "r²SCAN+rVV10", "program": "dft", "energy_above_hull_meV_per_atom": 0, "magnetic_order": "none"}, "notes_on_the_results": {"notes": ["Every transition is moved up by 0.49 eV, which makes the least direct gap 2.40 eV, as in HSE06. The band gap in HSE06 is 1.86 eV, and without phonons nothing is absorbed between the two.", "The transition across r²SCAN+rVV10's least direct gap, at Γ, is allowed: its Kane energy 2|p|²/m is 1.10 eV, as a mean over polarisations. That is summed over the 2 transitions within about 0.03 eV of the lowest.", "Some polarisation reaches 1 per μm at 2.43 eV, and at 2.60 eV all of them do, a spread of 0.17 eV. The first polarisation lies along b and the last nearly perpendicular to the ab plane, 90° apart.", "Up to 9 eV, the mean ε₂, smoothed by 0.1 eV, has peaks of 8.4 at 2.9 eV, 7.6 at 5.6 eV, 5.7 at 7.6 eV and 5.6 at 8.4 eV.", "The mean index rises by 0.9981 from 656 to 486 nm, for an Abbe number of 2.0, which doesn't count, since the crystal absorbs at or near those wavelengths.", "Sunlight (AM1.5G) offers 18.1 mA/cm² above the band gap of 1.86 eV, of which a film 500 nm thick on a mirror, with no reflection at its front, absorbs 6.9 by direct transitions. With only the radiative loss of a perfect absorber with that gap, a film's efficiency would be 9.8%. With so indirect a gap a real film also absorbs with a phonon's help, as silicon does, and could be far more efficient.", "Spin–orbit coupling, which is left out, narrows the least direct gap by 0.15 eV, and may move the onsets by as much."]}, "run_times": {"this_property": ["HSE06 single point with band energies (11 atoms, 48 k-points, bands at 4 k-points): 41 s on 16 vCPUs (Intel Xeon).", "r²SCAN+rVV10 single point with independent-particle optics (11 atoms, 80 k-points, 139 bands, k·p interpolation between the k-points): 1.9 min on 4 vCPUs (Intel Xeon).", "r²SCAN+rVV10 single point with independent-particle optics (11 atoms, 80 k-points, 1 k-point for the optics, 31 empty bands): 54 s on 4 vCPUs (Intel Xeon).", "Together these used 22 vCPU-minutes."]}}